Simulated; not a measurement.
{"material": "amorphous Be₀.₉Ti₀.₁O₁.₁ on 4H-SiC", "family": "amorphous insulators on GaN and silicon carbide", "design": {"channel": "4H-SiC", "host": "Be", "guest": "Ti", "share": 0.1, "nitrogen": 0}, "what": "one periodic stack of amorphous Be₀.₉Ti₀.₁O₁.₁ and 4H-SiC(0001), with two interfaces", "formula": "Be57Ti6C120H24O81Si120", "method": "Quenched from the melt with the learned potential PET-MAD, and partly relaxed in r²SCAN with the channel's inner planes held. The barriers use this stack's line-up, HSE06 edges for the channel, and dielectric-dependent PBE0 edges for the vibrating glass. The channel is two mirrored halves, whose backs are capped with hydrogen and face each other across a gap.", "check_against_measurements": {"summary": "Barriers for holes were compared with 18 photoemission values from three groups, mostly of simple oxides on GaN. A change of insulator within one group's values was 0.63 eV off, against 1.03 eV for predicting no change, but among the metal oxides alone it was hardly better than predicting no change. Barriers for electrons failed the same check (1.6 eV off, no better than no change), and oxynitrides, the interface's own dipole and the other properties are unchecked.", "properties": {"barrier for holes": {"bar": "missed, with an error in a change of 0.63 eV, where 0.5 was allowed and predicting no change gives 1.03", "least_change_taken_as_resolved": "0.65 eV"}}, "failed": {"barrier for electrons": "an error in a change of 1.63 eV, against a bar of 0.50 and 1.60 for predicting no change"}}, "known_limit": "Against 12 measured cases on GaN and SiC, ten of this method's conduction edges were within about 0.8 eV, as often high as low. MgO's was about 3 eV too low, and that of an oxide of Al and Ti 1.5 eV too high. So a change in the barrier for electrons between insulators was no better than predicting none.", "caveats": ["By our own rule, a cell is partly crystallised if its cations' strongest Bragg peak is over half a perfect crystal's. Glassy ones have 0.15 to 0.4 of it, and some lie between.", "The hybrid's gaps of these glasses can miss those of real films by about 2 eV either way. Silica's is 9.9 eV against a measured 8.9 (Afanas'ev and Stesmans, 2000), and MgO's barriers on GaN are 2.3 eV for holes and 0.1 for electrons, against a measured 1.2 and 2.8 (Supardan and colleagues, 2019)."], "quench_ps": 15.0, "partly_crystallised": false, "strongest_bragg_peak_of_the_cations": 0.223, "barriers_ev": {"electrons": 0.882, "holes": 2.662}, "r2scan_gap_at_one_k_point_ev": 2.238, "largest_force_left_ev_angstrom": 0.055, "structure_from_learned_potential": {"lattice_angstrom": [[9.228, 5.328, 0.0], [-9.228, 5.328, 0.0], [0.0, 0.0, 43.827]], "sites_fractional": [["Si", 0.0024, 0.5051, 0.6255], ["Si", 0.1722, 0.8406, 0.6277], ["Si", 0.006, 0.0127, 0.6257], ["Si", 0.1736, 0.3408, 0.6256], ["Si", 0.3347, 0.6665, 0.6261], ["Si", 0.3411, 0.1737, 0.6242], ["Si", 0.5076, 0.5028, 0.622], ["Si", 0.6622, 0.8277, 0.6246], ["Si", 0.501, 0.9948, 0.6255], ["Si", 0.6719, 0.3359, 0.6235], ["Si", 0.8392, 0.6695, 0.624], ["Si", 0.8318, 0.1695, 0.626], ["C", 0.1701, 0.6713, 0.612], ["C", 0.3377, 0.0042, 0.6117], ["C", 0.1733, 0.1739, 0.6106], ["C", 0.3378, 0.5033, 0.6107], ["C", 0.499, 0.8297, 0.6098], ["C", 0.506, 0.3358, 0.6092], ["C", 0.6729, 0.6697, 0.6095], ["C", 0.8321, 0.0009, 0.6125], ["C", 0.6674, 0.1666, 0.611], ["C", 0.8371, 0.5022, 0.6098], ["C", 0.0053, 0.8416, 0.6123], ["C", 0.0028, 0.3355, 0.6121], ["Si", 0.1675, 0.668, 0.5685], ["Si", 0.3338, 0.0003, 0.5683], ["Si", 0.1677, 0.1679, 0.5677], ["Si", 0.3335, 0.5006, 0.5676], ["Si", 0.4992, 0.8322, 0.5675], ["Si", 0.5008, 0.3332, 0.5669], ["Si", 0.6679, 0.6675, 0.5671], ["Si", 0.8328, 0.0, 0.5684], ["Si", 0.6667, 0.1663, 0.5678], ["Si", 0.834, 0.5003, 0.5673], ["Si", 0.0013, 0.8352, 0.5685], ["Si", 0.0004, 0.3336, 0.5684], ["C", 0.1667, 0.5, 0.5536], ["C", 0.3333, 0.8333, 0.5536], ["C", 0.1667, 1.0, 0.5536], ["C", 0.3333, 0.3333, 0.5536], ["C", 0.5, 0.6667, 0.5536], ["C", 0.5, 0.1667, 0.5536], ["C", 0.6667, 0.5, 0.5536], ["C", 0.8333, 0.8333, 0.5536], ["C", 0.6667, 1.0, 0.5536], ["C", 0.8333, 0.3333, 0.5536], ["C", 0.0, 0.6667, 0.5536], ["C", 0.0, 0.1667, 0.5536], ["Si", 0.1667, 0.5, 0.5104], ["Si", 0.3333, 0.8333, 0.5104], ["Si", 0.1667, 1.0, 0.5104], ["Si", 0.3333, 0.3333, 0.5104], ["Si", 0.5, 0.6667, 0.5104], ["Si", 0.5, 0.1667, 0.5104], ["Si", 0.6667, 0.5, 0.5104], ["Si", 0.8333, 0.8333, 0.5104], ["Si", 0.6667, 1.0, 0.5104], ["Si", 0.8333, 0.3333, 0.5104], ["Si", 0.0, 0.6667, 0.5104], ["Si", 0.0, 0.1667, 0.5104], ["C", 0.1667, 0.6667, 0.496], ["C", 0.3333, 0.0, 0.496], ["C", 0.1667, 0.1667, 0.496], ["C", 0.3333, 0.5, 0.496], ["C", 0.5, 0.8333, 0.496], ["C", 0.5, 0.3333, 0.496], ["C", 0.6667, 0.6667, 0.496], ["C", 0.8333, 0.0, 0.496], ["C", 0.6667, 0.1667, 0.496], ["C", 0.8333, 0.5, 0.496], ["C", 0.0, 0.8333, 0.496], ["C", 0.0, 0.3333, 0.496], ["Si", 0.1667, 0.6667, 0.4529], ["Si", 0.3333, 0.0, 0.4529], ["Si", 0.1667, 0.1667, 0.4529], ["Si", 0.3333, 0.5, 0.4529], ["Si", 0.5, 0.8333, 0.4529], ["Si", 0.5, 0.3333, 0.4529], ["Si", 0.6667, 0.6667, 0.4529], ["Si", 0.8333, 0.0, 0.4529], ["Si", 0.6667, 0.1667, 0.4529], ["Si", 0.8333, 0.5, 0.4529], ["Si", 0.0, 0.8333, 0.4529], ["Si", 0.0, 0.3333, 0.4529], ["C", 1.0, 0.5, 0.4387], ["C", 0.1667, 0.8333, 0.4387], ["C", 0.0, 0.0, 0.4387], ["C", 0.1667, 0.3333, 0.4387], ["C", 0.3333, 0.6667, 0.4387], ["C", 0.3333, 0.1667, 0.4387], ["C", 0.5, 0.5, 0.4387], ["C", 0.6667, 0.8333, 0.4387], ["C", 0.5, 1.0, 0.4387], ["C", 0.6667, 0.3333, 0.4387], ["C", 0.8333, 0.6667, 0.4387], ["C", 0.8333, 0.1667, 0.4387], ["Si", 1.0, 0.5, 0.3955], ["Si", 0.1667, 0.8333, 0.3955], ["Si", 0.0, 0.0, 0.3955], ["Si", 0.1667, 0.3333, 0.3955], ["Si", 0.3333, 0.6667, 0.3955], ["Si", 0.3333, 0.1667, 0.3955], ["Si", 0.5, 0.5, 0.3955], ["Si", 0.6667, 0.8333, 0.3955], ["Si", 0.5, 1.0, 0.3955], ["Si", 0.6667, 0.3333, 0.3955], ["Si", 0.8333, 0.6667, 0.3955], ["Si", 0.8333, 0.1667, 0.3955], ["C", 0.1667, 0.6667, 0.3811], ["C", 0.3333, 0.0, 0.3811], ["C", 0.1667, 0.1667, 0.3811], ["C", 0.3333, 0.5, 0.3811], ["C", 0.5, 0.8333, 0.3811], ["C", 0.5, 0.3333, 0.3811], ["C", 0.6667, 0.6667, 0.3811], ["C", 0.8333, 0.0, 0.3811], ["C", 0.6667, 0.1667, 0.3811], ["C", 0.8333, 0.5, 0.3811], ["C", 0.0, 0.8333, 0.3811], ["C", 0.0, 0.3333, 0.3811], ["H", 0.1667, 0.6667, 0.3567], ["H", 0.3333, 0.0, 0.3567], ["H", 0.1667, 0.1667, 0.3567], ["H", 0.3333, 0.5, 0.3567], ["H", 0.5, 0.8333, 0.3567], ["H", 0.5, 0.3333, 0.3567], ["H", 0.6667, 0.6667, 0.3567], ["H", 0.8333, 0.0, 0.3567], ["H", 0.6667, 0.1667, 0.3567], ["H", 0.8333, 0.5, 0.3567], ["H", 0.0, 0.8333, 0.3567], ["H", 0.0, 0.3333, 0.3567], ["Si", 0.9969, 0.4995, 0.0012], ["Si", 0.1558, 0.8289, 0.9985], ["Si", 0.0029, 0.0039, 0.9997], ["Si", 0.1567, 0.3305, 0.0011], ["Si", 0.3261, 0.6712, 0.9986], ["Si", 0.3281, 0.1731, 0.9996], ["Si", 0.4974, 0.5044, 0.9995], ["Si", 0.662, 0.835, 0.9983], ["Si", 0.4985, 0.0031, 0.9999], ["Si", 0.6575, 0.3334, 0.9997], ["Si", 0.8306, 0.6774, 0.9982], ["Si", 0.828, 0.1729, 0.0017], ["C", 0.1619, 0.6685, 0.0148], ["C", 0.3271, 0.0006, 0.0116], ["C", 0.1639, 0.1691, 0.0155], ["C", 0.3282, 0.5024, 0.0123], ["C", 0.4958, 0.8347, 0.0135], ["C", 0.4957, 0.337, 0.0146], ["C", 0.6632, 0.6695, 0.014], ["C", 0.8318, 0.0033, 0.0125], ["C", 0.661, 0.1697, 0.0156], ["C", 0.8285, 0.5039, 0.0117], ["C", 0.9968, 0.8359, 0.0146], ["C", 0.9956, 0.3351, 0.0163], ["Si", 0.1662, 0.6673, 0.0575], ["Si", 0.3319, 0.9999, 0.0565], ["Si", 0.1663, 0.1669, 0.0579], ["Si", 0.3327, 0.5007, 0.0567], ["Si", 0.4993, 0.8333, 0.0569], ["Si", 0.4993, 0.3339, 0.0575], ["Si", 0.6663, 0.6671, 0.0571], ["Si", 0.8332, 0.0002, 0.0567], ["Si", 0.6656, 0.1672, 0.058], ["Si", 0.8323, 0.501, 0.0566], ["Si", 0.9995, 0.8336, 0.0574], ["Si", 0.9995, 0.3336, 0.0584], ["C", 0.1667, 0.5, 0.0717], ["C", 0.3333, 0.8333, 0.0717], ["C", 0.1667, 1.0, 0.0717], ["C", 0.3333, 0.3333, 0.0717], ["C", 0.5, 0.6667, 0.0717], ["C", 0.5, 0.1667, 0.0717], ["C", 0.6667, 0.5, 0.0717], ["C", 0.8333, 0.8333, 0.0717], ["C", 0.6667, 1.0, 0.0717], ["C", 0.8333, 0.3333, 0.0717], ["C", 0.0, 0.6667, 0.0717], ["C", 0.0, 0.1667, 0.0717], ["Si", 0.1667, 0.5, 0.1149], ["Si", 0.3333, 0.8333, 0.1149], ["Si", 0.1667, 1.0, 0.1149], ["Si", 0.3333, 0.3333, 0.1149], ["Si", 0.5, 0.6667, 0.1149], ["Si", 0.5, 0.1667, 0.1149], ["Si", 0.6667, 0.5, 0.1149], ["Si", 0.8333, 0.8333, 0.1149], ["Si", 0.6667, 1.0, 0.1149], ["Si", 0.8333, 0.3333, 0.1149], ["Si", 0.0, 0.6667, 0.1149], ["Si", 0.0, 0.1667, 0.1149], ["C", 0.1667, 0.6667, 0.1293], ["C", 0.3333, 0.0, 0.1293], ["C", 0.1667, 0.1667, 0.1293], ["C", 0.3333, 0.5, 0.1293], ["C", 0.5, 0.8333, 0.1293], ["C", 0.5, 0.3333, 0.1293], ["C", 0.6667, 0.6667, 0.1293], ["C", 0.8333, 0.0, 0.1293], ["C", 0.6667, 0.1667, 0.1293], ["C", 0.8333, 0.5, 0.1293], ["C", 0.0, 0.8333, 0.1293], ["C", 0.0, 0.3333, 0.1293], ["Si", 0.1667, 0.6667, 0.1724], ["Si", 0.3333, 0.0, 0.1724], ["Si", 0.1667, 0.1667, 0.1724], ["Si", 0.3333, 0.5, 0.1724], ["Si", 0.5, 0.8333, 0.1724], ["Si", 0.5, 0.3333, 0.1724], ["Si", 0.6667, 0.6667, 0.1724], ["Si", 0.8333, 0.0, 0.1724], ["Si", 0.6667, 0.1667, 0.1724], ["Si", 0.8333, 0.5, 0.1724], ["Si", 0.0, 0.8333, 0.1724], ["Si", 0.0, 0.3333, 0.1724], ["C", 1.0, 0.5, 0.1866], ["C", 0.1667, 0.8333, 0.1866], ["C", 0.0, 0.0, 0.1866], ["C", 0.1667, 0.3333, 0.1866], ["C", 0.3333, 0.6667, 0.1866], ["C", 0.3333, 0.1667, 0.1866], ["C", 0.5, 0.5, 0.1866], ["C", 0.6667, 0.8333, 0.1866], ["C", 0.5, 1.0, 0.1866], ["C", 0.6667, 0.3333, 0.1866], ["C", 0.8333, 0.6667, 0.1866], ["C", 0.8333, 0.1667, 0.1866], ["Si", 1.0, 0.5, 0.2298], ["Si", 0.1667, 0.8333, 0.2298], ["Si", 0.0, 0.0, 0.2298], ["Si", 0.1667, 0.3333, 0.2298], ["Si", 0.3333, 0.6667, 0.2298], ["Si", 0.3333, 0.1667, 0.2298], ["Si", 0.5, 0.5, 0.2298], ["Si", 0.6667, 0.8333, 0.2298], ["Si", 0.5, 1.0, 0.2298], ["Si", 0.6667, 0.3333, 0.2298], ["Si", 0.8333, 0.6667, 0.2298], ["Si", 0.8333, 0.1667, 0.2298], ["C", 0.1667, 0.6667, 0.2442], ["C", 0.3333, 0.0, 0.2442], ["C", 0.1667, 0.1667, 0.2442], ["C", 0.3333, 0.5, 0.2442], ["C", 0.5, 0.8333, 0.2442], ["C", 0.5, 0.3333, 0.2442], ["C", 0.6667, 0.6667, 0.2442], ["C", 0.8333, 0.0, 0.2442], ["C", 0.6667, 0.1667, 0.2442], ["C", 0.8333, 0.5, 0.2442], ["C", 0.0, 0.8333, 0.2442], ["C", 0.0, 0.3333, 0.2442], ["H", 0.1667, 0.6667, 0.2686], ["H", 0.3333, 0.0, 0.2686], ["H", 0.1667, 0.1667, 0.2686], ["H", 0.3333, 0.5, 0.2686], ["H", 0.5, 0.8333, 0.2686], ["H", 0.5, 0.3333, 0.2686], ["H", 0.6667, 0.6667, 0.2686], ["H", 0.8333, 0.0, 0.2686], ["H", 0.6667, 0.1667, 0.2686], ["H", 0.8333, 0.5, 0.2686], ["H", 0.0, 0.8333, 0.2686], ["H", 0.0, 0.3333, 0.2686], ["O", 0.841, 0.841, 0.8611], ["Be", 0.7513, 0.2091, 0.8241], ["Be", 0.3204, 0.8896, 0.754], ["O", 0.3256, 0.2048, 0.9625], ["Be", 0.6668, 0.1852, 0.9504], ["Be", 0.8076, 0.8812, 0.7808], ["Be", 0.0147, 0.4467, 0.7294], ["O", 0.6406, 0.4927, 0.7645], ["O", 0.6793, 0.5371, 0.8559], ["O", 0.9407, 0.1158, 0.7136], ["O", 0.8259, 0.2078, 0.9651], ["O", 0.0474, 0.2662, 0.8609], ["Be", 0.5253, 0.3597, 0.6731], ["O", 0.2111, 0.7298, 0.76], ["O", 0.1293, 0.6402, 0.8156], ["O", 0.6038, 0.1607, 0.7092], ["Be", 0.9262, 0.1192, 0.6797], ["O", 0.1483, 0.6108, 0.9149], ["Be", 0.0234, 0.2026, 0.8958], ["O", 0.4227, 0.2125, 0.7555], ["Ti", 0.3228, 0.2282, 0.8919], ["Be", 0.9876, 0.3286, 0.9518], ["Be", 0.9901, 0.6447, 0.8212], ["Be", 0.6149, 0.5145, 0.7275], ["O", 0.5343, 0.6506, 0.8588], ["O", 0.0254, 0.0686, 0.6619], ["Be", 0.7286, 0.4448, 0.8395], ["Be", 0.5506, 0.7385, 0.7294], ["Be", 0.4879, 0.3326, 0.9497], ["Be", 0.2844, 0.5674, 0.7489], ["Ti", 0.505, 0.6603, 0.799], ["O", 0.3362, 0.6548, 0.6644], ["O", 0.1428, 0.0761, 0.8598], ["O", 0.8343, 0.52, 0.8085], ["O", 0.443, 0.9974, 0.7773], ["O", 0.7081, 0.7556, 0.8022], ["Be", 0.997, 0.3688, 0.8464], ["Be", 0.7327, 0.2536, 0.6845], ["O", 0.362, 0.0783, 0.8953], ["O", 0.9885, 0.7887, 0.8258], ["O", 0.178, 0.4967, 0.7182], ["O", 0.5278, 0.3622, 0.7079], ["Be", 0.5685, 0.3266, 0.7744], ["Be", 0.0481, 0.6768, 0.7499], ["O", 0.7082, 0.737, 0.9087], ["O", 0.4272, 0.7731, 0.8122], ["O", 0.8402, 0.7192, 0.9611], ["O", 0.6567, 0.8234, 0.9616], ["O", 0.0578, 0.7007, 0.7127], ["Be", 0.3633, 0.3111, 0.82], ["O", 0.3842, 0.3354, 0.8569], ["O", 0.1882, 0.3524, 0.6641], ["Be", 0.3307, 0.6811, 0.9259], ["Be", 0.2258, 0.5055, 0.6837], ["Be", 0.1484, 0.6464, 0.8787], ["O", 0.502, 0.9646, 0.6612], ["Be", 0.2805, 0.6981, 0.8297], ["Be", 0.1936, 0.8432, 0.6982], ["O", 0.4521, 0.4822, 0.8116], ["Be", 0.8548, 0.8316, 0.8257], ["Be", 0.5015, 0.8324, 0.6767], ["Be", 0.0913, 0.1703, 0.7291], ["O", 0.2119, 0.4878, 0.7794], ["Be", 0.5187, 0.5019, 0.8486], ["O", 0.4208, 0.852, 0.9118], ["Be", 0.5383, 0.9762, 0.9306], ["O", 0.9101, 0.3228, 0.815], ["O", 0.5645, 0.6233, 0.7119], ["O", 0.8421, 0.6605, 0.661], ["O", 0.7138, 0.0779, 0.746], ["Be", 0.7863, 0.5859, 0.7812], ["O", 0.1586, 0.804, 0.8736], ["O", 0.5065, 0.4967, 0.9618], ["O", 0.5288, 0.5011, 0.6591], ["O", 0.4377, 0.0031, 0.8415], ["Ti", 0.3909, 0.1691, 0.7172], ["O", 0.1794, 0.8552, 0.6641], ["O", 0.5271, 0.0245, 0.9633], ["Be", 0.8423, 0.7504, 0.7394], ["O", 0.0143, 0.4906, 0.964], ["O", 0.6291, 0.7934, 0.6616], ["O", 0.6987, 0.2806, 0.7704], ["O", 0.5344, 0.8576, 0.7116], ["O", 0.217, 0.1777, 0.71], ["O", 0.6673, 0.3353, 0.6616], ["O", 0.3005, 0.6798, 0.9618], ["Be", 0.1408, 0.5886, 0.7827], ["Ti", 0.3579, 0.9219, 0.8794], ["Be", 0.4585, 0.5085, 0.9272], ["O", 0.8254, 0.1729, 0.6643], ["O", 0.1192, 0.2982, 0.9643], ["O", 0.9641, 0.3059, 0.9157], ["Be", 0.0043, 0.8504, 0.946], ["O", 0.0391, 0.0091, 0.9627], ["O", 0.4662, 0.371, 0.9154], ["O", 0.0118, 0.4926, 0.8684], ["O", 0.0955, 0.2007, 0.7624], ["O", 0.1875, 0.0058, 0.7839], ["O", 0.6614, 0.0609, 0.8083], ["O", 0.4548, 0.6661, 0.7581], ["Be", 0.7285, 0.2518, 0.7354], ["Be", 0.5908, 0.0149, 0.7201], ["Be", 0.8374, 0.8928, 0.8982], ["O", 0.8733, 0.0523, 0.9014], ["O", 0.7904, 0.8672, 0.7455], ["Be", 0.7203, 0.7449, 0.9433], ["O", 0.9922, 0.8763, 0.9098], ["Ti", 0.0397, 0.8882, 0.87], ["O", 0.1917, 0.244, 0.8119], ["Ti", 0.8971, 0.5739, 0.6912], ["Be", 0.8129, 0.1452, 0.9126], ["O", 0.6729, 0.2788, 0.8418], ["Be", 0.4157, 0.6469, 0.8784], ["Be", 0.5139, 0.1736, 0.8342], ["O", 0.6264, 0.3094, 0.962], ["O", 0.9474, 0.9659, 0.7989], ["O", 0.8555, 0.3723, 0.7116], ["Be", 0.0387, 0.8736, 0.7929], ["Be", 0.3577, 0.0947, 0.7842], ["Be", 0.1605, 0.328, 0.7849], ["O", 0.1192, 0.7931, 0.9611], ["Be", 0.5902, 0.6445, 0.6784], ["Be", 0.0285, 0.4568, 0.9017], ["Be", 0.1197, 0.1966, 0.844], ["Be", 0.1577, 0.1764, 0.9487], ["Be", 0.1096, 0.1018, 0.7882], ["O", 0.7888, 0.6161, 0.7181], ["O", 0.3912, 0.5878, 0.9117], ["O", 0.1643, 0.2084, 0.9128], ["Be", 0.8647, 0.4006, 0.7887], ["O", 0.9359, 0.7338, 0.7663], ["O", 0.3533, 0.2089, 0.6616], ["O", 0.662, 0.1202, 0.9176], ["Be", 0.492, 0.9473, 0.8114], ["O", 0.3075, 0.9558, 0.7213], ["O", 0.9965, 0.5119, 0.6624], ["O", 0.9849, 0.5006, 0.7616], ["Be", 0.633, 0.1013, 0.776], ["Be", 0.6878, 0.6802, 0.8738], ["Be", 0.2008, 0.2018, 0.6756], ["O", 0.3038, 0.689, 0.8641], ["Be", 0.1325, 0.6475, 0.9496], ["Be", 0.8186, 0.0231, 0.7358], ["O", 0.4497, 0.2279, 0.8085]]}, "structure_after_r2scan": {"lattice_angstrom": [[9.228, 5.328, 0.0], [-9.228, 5.328, 0.0], [0.0, 0.0, 43.827]], "sites_fractional": [["Si", 0.0021, 0.5024, 0.6254], ["Si", 0.1715, 0.8376, 0.628], ["Si", 0.0057, 0.0092, 0.6259], ["Si", 0.1733, 0.3372, 0.6259], ["Si", 0.334, 0.6635, 0.6262], ["Si", 0.341, 0.1706, 0.6242], ["Si", 0.5072, 0.5, 0.6226], ["Si", 0.6623, 0.8255, 0.6248], ["Si", 0.5004, 0.9919, 0.6259], ["Si", 0.6716, 0.3331, 0.624], ["Si", 0.8384, 0.667, 0.6247], ["Si", 0.8319, 0.1666, 0.6261], ["C", 0.1698, 0.6689, 0.6121], ["C", 0.3372, 0.0013, 0.6119], ["C", 0.1729, 0.1708, 0.6107], ["C", 0.3376, 0.5005, 0.611], ["C", 0.4992, 0.8278, 0.61], ["C", 0.5058, 0.3336, 0.6095], ["C", 0.6725, 0.6672, 0.6098], ["C", 0.8323, 0.9986, 0.6127], ["C", 0.667, 0.1641, 0.6114], ["C", 0.8364, 0.5001, 0.6102], ["C", 0.0045, 0.8386, 0.6127], ["C", 0.0028, 0.3333, 0.6123], ["Si", 0.1675, 0.6676, 0.5686], ["Si", 0.3338, 0.9999, 0.5684], ["Si", 0.1678, 0.1675, 0.5678], ["Si", 0.3337, 0.5002, 0.5678], ["Si", 0.4992, 0.8318, 0.5677], ["Si", 0.501, 0.333, 0.5671], ["Si", 0.6679, 0.6671, 0.5673], ["Si", 0.8327, 0.9994, 0.5685], ["Si", 0.6665, 0.1659, 0.568], ["Si", 0.8338, 0.5, 0.5675], ["Si", 0.001, 0.8346, 0.5686], ["Si", 0.0005, 0.3332, 0.5684], ["C", 0.1667, 0.5, 0.5536], ["C", 0.3333, 0.8333, 0.5536], ["C", 0.1667, 1.0, 0.5536], ["C", 0.3333, 0.3333, 0.5536], ["C", 0.5, 0.6667, 0.5536], ["C", 0.5, 0.1667, 0.5536], ["C", 0.6667, 0.5, 0.5536], ["C", 0.8333, 0.8333, 0.5536], ["C", 0.6667, 1.0, 0.5536], ["C", 0.8333, 0.3333, 0.5536], ["C", 0.0, 0.6667, 0.5536], ["C", 0.0, 0.1667, 0.5536], ["Si", 0.1667, 0.5, 0.5104], ["Si", 0.3333, 0.8333, 0.5104], ["Si", 0.1667, 1.0, 0.5104], ["Si", 0.3333, 0.3333, 0.5104], ["Si", 0.5, 0.6667, 0.5104], ["Si", 0.5, 0.1667, 0.5104], ["Si", 0.6667, 0.5, 0.5104], ["Si", 0.8333, 0.8333, 0.5104], ["Si", 0.6667, 1.0, 0.5104], ["Si", 0.8333, 0.3333, 0.5104], ["Si", 0.0, 0.6667, 0.5104], ["Si", 0.0, 0.1667, 0.5104], ["C", 0.1667, 0.6667, 0.496], ["C", 0.3333, 0.0, 0.496], ["C", 0.1667, 0.1667, 0.496], ["C", 0.3333, 0.5, 0.496], ["C", 0.5, 0.8333, 0.496], ["C", 0.5, 0.3333, 0.496], ["C", 0.6667, 0.6667, 0.496], ["C", 0.8333, 0.0, 0.496], ["C", 0.6667, 0.1667, 0.496], ["C", 0.8333, 0.5, 0.496], ["C", 0.0, 0.8333, 0.496], ["C", 0.0, 0.3333, 0.496], ["Si", 0.1667, 0.6667, 0.4529], ["Si", 0.3333, 0.0, 0.4529], ["Si", 0.1667, 0.1667, 0.4529], ["Si", 0.3333, 0.5, 0.4529], ["Si", 0.5, 0.8333, 0.4529], ["Si", 0.5, 0.3333, 0.4529], ["Si", 0.6667, 0.6667, 0.4529], ["Si", 0.8333, 0.0, 0.4529], ["Si", 0.6667, 0.1667, 0.4529], ["Si", 0.8333, 0.5, 0.4529], ["Si", 0.0, 0.8333, 0.4529], ["Si", 0.0, 0.3333, 0.4529], ["C", 1.0, 0.5, 0.4387], ["C", 0.1667, 0.8333, 0.4387], ["C", 0.0, 0.0, 0.4387], ["C", 0.1667, 0.3333, 0.4387], ["C", 0.3333, 0.6667, 0.4387], ["C", 0.3333, 0.1667, 0.4387], ["C", 0.5, 0.5, 0.4387], ["C", 0.6667, 0.8333, 0.4387], ["C", 0.5, 1.0, 0.4387], ["C", 0.6667, 0.3333, 0.4387], ["C", 0.8333, 0.6667, 0.4387], ["C", 0.8333, 0.1667, 0.4387], ["Si", 1.0, 0.5, 0.3955], ["Si", 0.1667, 0.8333, 0.3955], ["Si", 0.0, 0.0, 0.3955], ["Si", 0.1667, 0.3333, 0.3955], ["Si", 0.3333, 0.6667, 0.3955], ["Si", 0.3333, 0.1667, 0.3955], ["Si", 0.5, 0.5, 0.3955], ["Si", 0.6667, 0.8333, 0.3955], ["Si", 0.5, 1.0, 0.3955], ["Si", 0.6667, 0.3333, 0.3955], ["Si", 0.8333, 0.6667, 0.3955], ["Si", 0.8333, 0.1667, 0.3955], ["C", 0.1667, 0.6667, 0.3811], ["C", 0.3333, 0.0, 0.3811], ["C", 0.1667, 0.1667, 0.3811], ["C", 0.3333, 0.5, 0.3811], ["C", 0.5, 0.8333, 0.3811], ["C", 0.5, 0.3333, 0.3811], ["C", 0.6667, 0.6667, 0.3811], ["C", 0.8333, 0.0, 0.3811], ["C", 0.6667, 0.1667, 0.3811], ["C", 0.8333, 0.5, 0.3811], ["C", 0.0, 0.8333, 0.3811], ["C", 0.0, 0.3333, 0.3811], ["H", 0.1667, 0.6667, 0.3567], ["H", 0.3333, 0.0, 0.3567], ["H", 0.1667, 0.1667, 0.3567], ["H", 0.3333, 0.5, 0.3567], ["H", 0.5, 0.8333, 0.3567], ["H", 0.5, 0.3333, 0.3567], ["H", 0.6667, 0.6667, 0.3567], ["H", 0.8333, 0.0, 0.3567], ["H", 0.6667, 0.1667, 0.3567], ["H", 0.8333, 0.5, 0.3567], ["H", 0.0, 0.8333, 0.3567], ["H", 0.0, 0.3333, 0.3567], ["Si", 0.9969, 0.4958, 0.0012], ["Si", 0.1564, 0.8252, 0.9989], ["Si", 0.003, 0.0003, 1.0], ["Si", 0.1573, 0.3271, 0.0011], ["Si", 0.3264, 0.6673, 0.9989], ["Si", 0.3284, 0.169, 0.0002], ["Si", 0.4981, 0.5003, 0.9997], ["Si", 0.662, 0.8313, 0.9985], ["Si", 0.4987, 0.9993, 0.0002], ["Si", 0.6583, 0.3294, 1.0], ["Si", 0.8311, 0.6736, 0.9988], ["Si", 0.8285, 0.1691, 0.0019], ["C", 0.162, 0.6649, 0.0149], ["C", 0.3277, 0.9975, 0.0118], ["C", 0.1641, 0.1661, 0.0157], ["C", 0.3288, 0.4992, 0.0123], ["C", 0.4959, 0.8314, 0.0136], ["C", 0.4963, 0.3336, 0.0148], ["C", 0.6632, 0.6663, 0.0141], ["C", 0.8319, 0.0001, 0.0125], ["C", 0.6615, 0.1662, 0.0157], ["C", 0.8288, 0.5006, 0.0118], ["C", 0.9974, 0.8328, 0.0149], ["C", 0.996, 0.332, 0.0164], ["Si", 0.166, 0.6666, 0.0575], ["Si", 0.3318, 0.9991, 0.0565], ["Si", 0.1662, 0.1664, 0.0579], ["Si", 0.3327, 0.5, 0.0567], ["Si", 0.4992, 0.8326, 0.0569], ["Si", 0.4995, 0.3334, 0.0575], ["Si", 0.6662, 0.6665, 0.0571], ["Si", 0.8332, 0.9997, 0.0567], ["Si", 0.6657, 0.1667, 0.058], ["Si", 0.8323, 0.5003, 0.0566], ["Si", 0.9996, 0.8331, 0.0575], ["Si", 0.9996, 0.3331, 0.0583], ["C", 0.1667, 0.5, 0.0717], ["C", 0.3333, 0.8333, 0.0717], ["C", 0.1667, 1.0, 0.0717], ["C", 0.3333, 0.3333, 0.0717], ["C", 0.5, 0.6667, 0.0717], ["C", 0.5, 0.1667, 0.0717], ["C", 0.6667, 0.5, 0.0717], ["C", 0.8333, 0.8333, 0.0717], ["C", 0.6667, 1.0, 0.0717], ["C", 0.8333, 0.3333, 0.0717], ["C", 0.0, 0.6667, 0.0717], ["C", 0.0, 0.1667, 0.0717], ["Si", 0.1667, 0.5, 0.1149], ["Si", 0.3333, 0.8333, 0.1149], ["Si", 0.1667, 1.0, 0.1149], ["Si", 0.3333, 0.3333, 0.1149], ["Si", 0.5, 0.6667, 0.1149], ["Si", 0.5, 0.1667, 0.1149], ["Si", 0.6667, 0.5, 0.1149], ["Si", 0.8333, 0.8333, 0.1149], ["Si", 0.6667, 1.0, 0.1149], ["Si", 0.8333, 0.3333, 0.1149], ["Si", 0.0, 0.6667, 0.1149], ["Si", 0.0, 0.1667, 0.1149], ["C", 0.1667, 0.6667, 0.1293], ["C", 0.3333, 0.0, 0.1293], ["C", 0.1667, 0.1667, 0.1293], ["C", 0.3333, 0.5, 0.1293], ["C", 0.5, 0.8333, 0.1293], ["C", 0.5, 0.3333, 0.1293], ["C", 0.6667, 0.6667, 0.1293], ["C", 0.8333, 0.0, 0.1293], ["C", 0.6667, 0.1667, 0.1293], ["C", 0.8333, 0.5, 0.1293], ["C", 0.0, 0.8333, 0.1293], ["C", 0.0, 0.3333, 0.1293], ["Si", 0.1667, 0.6667, 0.1724], ["Si", 0.3333, 0.0, 0.1724], ["Si", 0.1667, 0.1667, 0.1724], ["Si", 0.3333, 0.5, 0.1724], ["Si", 0.5, 0.8333, 0.1724], ["Si", 0.5, 0.3333, 0.1724], ["Si", 0.6667, 0.6667, 0.1724], ["Si", 0.8333, 0.0, 0.1724], ["Si", 0.6667, 0.1667, 0.1724], ["Si", 0.8333, 0.5, 0.1724], ["Si", 0.0, 0.8333, 0.1724], ["Si", 0.0, 0.3333, 0.1724], ["C", 1.0, 0.5, 0.1866], ["C", 0.1667, 0.8333, 0.1866], ["C", 0.0, 0.0, 0.1866], ["C", 0.1667, 0.3333, 0.1866], ["C", 0.3333, 0.6667, 0.1866], ["C", 0.3333, 0.1667, 0.1866], ["C", 0.5, 0.5, 0.1866], ["C", 0.6667, 0.8333, 0.1866], ["C", 0.5, 1.0, 0.1866], ["C", 0.6667, 0.3333, 0.1866], ["C", 0.8333, 0.6667, 0.1866], ["C", 0.8333, 0.1667, 0.1866], ["Si", 1.0, 0.5, 0.2298], ["Si", 0.1667, 0.8333, 0.2298], ["Si", 0.0, 0.0, 0.2298], ["Si", 0.1667, 0.3333, 0.2298], ["Si", 0.3333, 0.6667, 0.2298], ["Si", 0.3333, 0.1667, 0.2298], ["Si", 0.5, 0.5, 0.2298], ["Si", 0.6667, 0.8333, 0.2298], ["Si", 0.5, 1.0, 0.2298], ["Si", 0.6667, 0.3333, 0.2298], ["Si", 0.8333, 0.6667, 0.2298], ["Si", 0.8333, 0.1667, 0.2298], ["C", 0.1667, 0.6667, 0.2442], ["C", 0.3333, 0.0, 0.2442], ["C", 0.1667, 0.1667, 0.2442], ["C", 0.3333, 0.5, 0.2442], ["C", 0.5, 0.8333, 0.2442], ["C", 0.5, 0.3333, 0.2442], ["C", 0.6667, 0.6667, 0.2442], ["C", 0.8333, 0.0, 0.2442], ["C", 0.6667, 0.1667, 0.2442], ["C", 0.8333, 0.5, 0.2442], ["C", 0.0, 0.8333, 0.2442], ["C", 0.0, 0.3333, 0.2442], ["H", 0.1667, 0.6667, 0.2686], ["H", 0.3333, 0.0, 0.2686], ["H", 0.1667, 0.1667, 0.2686], ["H", 0.3333, 0.5, 0.2686], ["H", 0.5, 0.8333, 0.2686], ["H", 0.5, 0.3333, 0.2686], ["H", 0.6667, 0.6667, 0.2686], ["H", 0.8333, 0.0, 0.2686], ["H", 0.6667, 0.1667, 0.2686], ["H", 0.8333, 0.5, 0.2686], ["H", 0.0, 0.8333, 0.2686], ["H", 0.0, 0.3333, 0.2686], ["O", 0.8443, 0.8277, 0.8619], ["Be", 0.7566, 0.1913, 0.8244], ["Be", 0.328, 0.8712, 0.7531], ["O", 0.3264, 0.1994, 0.963], ["Be", 0.6683, 0.1773, 0.9507], ["Be", 0.8179, 0.873, 0.7816], ["Be", 0.0153, 0.4324, 0.7288], ["O", 0.6448, 0.4778, 0.7652], ["O", 0.6862, 0.5222, 0.8568], ["O", 0.9463, 0.1153, 0.7138], ["O", 0.8267, 0.2034, 0.9653], ["O", 0.0538, 0.2543, 0.8612], ["Be", 0.5247, 0.3542, 0.6736], ["O", 0.2223, 0.7058, 0.7587], ["O", 0.1358, 0.6279, 0.8157], ["O", 0.6061, 0.15, 0.7098], ["Be", 0.9289, 0.1166, 0.6798], ["O", 0.1491, 0.6009, 0.9151], ["Be", 0.027, 0.1907, 0.8961], ["O", 0.426, 0.1959, 0.7554], ["Ti", 0.3261, 0.2142, 0.8923], ["Be", 0.9887, 0.3222, 0.9519], ["Be", 0.9944, 0.6281, 0.8221], ["Be", 0.6201, 0.5055, 0.728], ["O", 0.5363, 0.6311, 0.8608], ["O", 0.026, 0.0635, 0.6623], ["Be", 0.7342, 0.4283, 0.8403], ["Be", 0.5399, 0.722, 0.728], ["Be", 0.4892, 0.3239, 0.9503], ["Be", 0.2809, 0.5706, 0.7495], ["Ti", 0.5094, 0.6444, 0.7978], ["O", 0.3355, 0.6506, 0.6646], ["O", 0.147, 0.0636, 0.8605], ["O", 0.8393, 0.5028, 0.8091], ["O", 0.4467, 0.9793, 0.777], ["O", 0.7122, 0.7458, 0.8025], ["Be", 0.0018, 0.3552, 0.8466], ["Be", 0.7336, 0.2452, 0.6844], ["O", 0.3655, 0.0643, 0.896], ["O", 0.9901, 0.7702, 0.8271], ["O", 0.1785, 0.4873, 0.718], ["O", 0.527, 0.3529, 0.7087], ["Be", 0.5716, 0.3105, 0.7746], ["Be", 0.0545, 0.6604, 0.75], ["O", 0.7116, 0.7269, 0.9094], ["O", 0.4339, 0.7568, 0.8126], ["O", 0.8409, 0.7148, 0.9617], ["O", 0.6562, 0.8178, 0.9617], ["O", 0.0608, 0.6907, 0.7134], ["Be", 0.3703, 0.2963, 0.8202], ["O", 0.3915, 0.3189, 0.8571], ["O", 0.1891, 0.3465, 0.6645], ["Be", 0.3317, 0.6702, 0.9266], ["Be", 0.2278, 0.4984, 0.6837], ["Be", 0.1533, 0.6351, 0.8786], ["O", 0.4989, 0.9593, 0.6616], ["Be", 0.2872, 0.6837, 0.83], ["Be", 0.1937, 0.8321, 0.6983], ["O", 0.4593, 0.469, 0.8122], ["Be", 0.858, 0.8165, 0.8265], ["Be", 0.4955, 0.8233, 0.6763], ["Be", 0.0947, 0.1606, 0.7293], ["O", 0.2169, 0.4729, 0.7798], ["Be", 0.525, 0.4869, 0.8491], ["O", 0.4263, 0.8408, 0.9123], ["Be", 0.5417, 0.9662, 0.9313], ["O", 0.9148, 0.3062, 0.8152], ["O", 0.5778, 0.6205, 0.7121], ["O", 0.839, 0.6573, 0.6621], ["O", 0.7151, 0.0587, 0.7458], ["Be", 0.7936, 0.5681, 0.7813], ["O", 0.1647, 0.7928, 0.8741], ["O", 0.5094, 0.4899, 0.9621], ["O", 0.5299, 0.4968, 0.6598], ["O", 0.4433, 0.9876, 0.8414], ["Ti", 0.3927, 0.1568, 0.717], ["O", 0.1752, 0.8478, 0.6645], ["O", 0.5282, 0.0182, 0.9636], ["Be", 0.8574, 0.7436, 0.7403], ["O", 0.015, 0.4852, 0.964], ["O", 0.6286, 0.7893, 0.6619], ["O", 0.7024, 0.2645, 0.7705], ["O", 0.5249, 0.8434, 0.7117], ["O", 0.218, 0.1648, 0.7102], ["O", 0.6673, 0.3299, 0.6623], ["O", 0.3002, 0.6742, 0.9621], ["Be", 0.1409, 0.5665, 0.7837], ["Ti", 0.3639, 0.9094, 0.8796], ["Be", 0.4582, 0.4957, 0.9279], ["O", 0.8256, 0.1681, 0.6646], ["O", 0.1197, 0.2923, 0.9644], ["O", 0.9661, 0.2963, 0.9157], ["Be", 0.0054, 0.8433, 0.9468], ["O", 0.0408, 0.0037, 0.963], ["O", 0.4674, 0.3593, 0.9159], ["O", 0.0155, 0.4812, 0.8681], ["O", 0.0986, 0.1826, 0.763], ["O", 0.1927, 0.9885, 0.7854], ["O", 0.6667, 0.0447, 0.8081], ["O", 0.4559, 0.6543, 0.7576], ["Be", 0.7307, 0.2436, 0.7352], ["Be", 0.5934, 0.0029, 0.72], ["Be", 0.8393, 0.8817, 0.8981], ["O", 0.8753, 0.0414, 0.9018], ["O", 0.8167, 0.8662, 0.7464], ["Be", 0.7202, 0.7376, 0.944], ["O", 0.9965, 0.8657, 0.9104], ["Ti", 0.0433, 0.8751, 0.8707], ["O", 0.1991, 0.2303, 0.8122], ["Ti", 0.8982, 0.568, 0.6908], ["Be", 0.8154, 0.1358, 0.9126], ["O", 0.6782, 0.2616, 0.8423], ["Be", 0.4176, 0.6308, 0.8793], ["Be", 0.5197, 0.1578, 0.8341], ["O", 0.6267, 0.3017, 0.9623], ["O", 0.9545, 0.9519, 0.801], ["O", 0.8563, 0.3618, 0.7121], ["Be", 0.0438, 0.857, 0.7944], ["Be", 0.3623, 0.0768, 0.7841], ["Be", 0.1673, 0.3132, 0.7848], ["O", 0.1193, 0.7869, 0.9615], ["Be", 0.6001, 0.6429, 0.6783], ["Be", 0.029, 0.4468, 0.9017], ["Be", 0.1253, 0.1834, 0.8441], ["Be", 0.1599, 0.17, 0.9492], ["Be", 0.1152, 0.0856, 0.789], ["O", 0.7953, 0.6047, 0.7198], ["O", 0.3892, 0.5739, 0.9128], ["O", 0.167, 0.1968, 0.9132], ["Be", 0.8676, 0.3828, 0.7892], ["O", 0.9445, 0.7178, 0.7676], ["O", 0.354, 0.204, 0.6618], ["O", 0.6644, 0.11, 0.9179], ["Be", 0.498, 0.9306, 0.8116], ["O", 0.3074, 0.9414, 0.7219], ["O", 0.9952, 0.5072, 0.6625], ["O", 0.9884, 0.4847, 0.7621], ["Be", 0.6381, 0.0843, 0.7757], ["Be", 0.6906, 0.6651, 0.8749], ["Be", 0.2017, 0.194, 0.6758], ["O", 0.3083, 0.6754, 0.8645], ["Be", 0.1334, 0.6413, 0.9498], ["Be", 0.8283, 0.014, 0.7361], ["O", 0.4566, 0.2132, 0.8083]]}, "definitions": "The barrier for holes is the channel's valence edge less the insulator's, and that for electrons is the insulator's conduction edge less the channel's. By our own rule, the glass's valence edge passes over one filled level for every 20 anions, which in oxides usually puts it 0.2 to 0.7 eV under the highest, and with nitrogen can put it further. Its conduction edge passes over up to as many empty levels that are spread over fewer than ten atoms.", "run_times": ["r²SCAN and HSE06 on the channel's crystal (8 atoms): 8 s on 16 vCPUs (Intel Xeon).", "melt, quench and vibrations of the glass with PET-MAD, 6 runs (143 atoms): 4,485 to 5,767 s each on 4 vCPUs (AMD EPYC).", "r²SCAN relaxation of the glass in the DFT code, 6 runs (143 atoms): 129 to 551 s each on 16 vCPUs (AMD EPYC, Intel Xeon).", "levels of the glass in the DFT code, once with HSE06 and twice with dielectric-dependent PBE0, 6 runs (143 atoms): 207 to 788 s each on 16 vCPUs (AMD EPYC, Intel Xeon).", "melt and quench of the insulator on the channel with PET-MAD, 10 runs (312 atoms): 1,276 to 2,235 s each on 16 vCPUs (AMD EPYC, Intel Xeon).", "r²SCAN relaxation of the stack in the DFT code, 10 runs (408 atoms): 140 to 283 s each on 16 vCPUs (AMD EPYC, Intel Xeon)."]}